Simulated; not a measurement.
{"formula": "KZn2(BO3)Cl2", "space_group": "R32", "property": "elastic stiffness", "method": {"name": "r²SCAN, from the stresses under strains of about 1% with the atoms relaxed, at 0 K", "program": "dft", "known_error": "In our tests of r²SCAN on semiconductors and insulators without moments, the bulk modulus was typically 6% from the measured one (167 crystals), and the shear modulus 4%, mostly too high (57)."}, "notes": ["The constants are the independent ones, in Voigt's notation, with x along a and y in the plane of a and b.", "The first three moduli are a polycrystal's, as Hill's means of Reuss's and Voigt's bounds, and they give the sound speeds and the Debye temperature. The hydrostatic bulk modulus is a single crystal's, in the limit of zero pressure. The minimum conductivity is Cahill's estimate of what vibrations alone would carry in the same solid fully disordered, at high temperature, and isn't the crystal's.", "An elastically stable crystal can still have unstable vibrations.", "The remaining notes are on the crystal's structure and ground state.", "The gap in r²SCAN is typically 20 to 30% too narrow, by our tests."], "caution": "Some of these results are doubtful; see the notes after them.", "values": {"bulk_modulus_GPa": 34.3, "shear_modulus_GPa": 14.6, "young_modulus_GPa": 38.3, "poisson_ratio": 0.31, "elastically_stable": true, "elastic_constants_GPa": {"C11": 95.9, "C12": 38.2, "C13": 19.3, "C33": 28.4, "C44": 7.0, "C14": 3.2}, "density_g_per_cm3": 2.67, "hydrostatic_bulk_modulus_GPa": 27.0, "bulk_modulus_bounds_GPa": [27.0, 41.5], "shear_modulus_bounds_GPa": [11.0, 18.1], "universal_anisotropy_index": 3.8, "bulk_over_shear_modulus": 2.35, "young_moduli_along_x_y_z_GPa": [72.7, 72.7, 22.8], "linear_compressibilities_along_x_y_z_per_TPa": [2.97, 2.97, 31.2], "longitudinal_sound_speed_km_per_s": 4.49, "transverse_sound_speed_km_per_s": 2.34, "mean_sound_speed_km_per_s": 2.62, "debye_temperature_K": 284, "minimum_lattice_thermal_conductivity_W_per_m_K": 0.68}, "structure": {"cell": {"a": 4.948, "c": 26.383}, "sites": [["K", "3a", 0, 0, 0], ["Zn", "6c", 0, 0, 0.1944], ["B", "3b", 0, 0, 0.5], ["O", "9e", 0.2774, 0, 0.5], ["Cl", "6c", 0, 0, 0.2798]], "relaxed_in": "r²SCAN", "starting_structure": "a calculated one from the Materials Project"}, "ground_state": {"method": "r²SCAN", "program": "dft", "energy_above_hull_meV_per_atom": 0, "magnetic_order": "none"}, "notes_on_the_results": {"notes": ["The crystal is so anisotropic that its polycrystal's moduli are only a rough guide."]}, "run_times": {"this_property": ["r²SCAN relaxation in a fixed cell for the elastic constants, 5 runs (9 atoms, 108 k-points): from 5 s (1 step) to 66 s (5 steps) on 4 vCPUs, summing to 2.7 min."]}}